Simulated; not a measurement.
{"formula": "ErMoO4F", "space_group": "P2_1/c", "property": "Bader charges", "method": {"name": "r²SCAN, with Bader's analysis of the density", "program": "our DFT code", "known_error": "In our tests on ten compounds of lanthanides with 4f in the core, our DFT code's charge on the lanthanide was 0.03 to 0.08 e higher than VASP's, and no other element's differed by more."}, "notes": ["Sites are numbered by element in the order of the structure's list, and are given only where an element's atoms differ by 0.05 e or more.", "A Bader charge is not an oxidation state: in a salt it's usually smaller, and in an alloy it also counts how the atoms share the space.", "Our own script averages the atoms' charges, and gives any maximum of the density on a bond between two like atoms of a non-metal or metalloid to those atoms.", "The remaining notes are on the crystal's structure and ground state.", "Er is calculated as trivalent, with its 4f electrons held in the core, so their moment and levels are left out. Its PAW file is pslibrary's, regenerated with an added f projector that was set by agreement with VASP.", "The gap in r²SCAN is usually too narrow, but the 4f levels that are left out, above all Pr's and Tb's, can really lie inside a wide gap, and make the real one narrower still."], "structure": {"cell": {"a": 5.161, "b": 12.183, "c": 6.587, "beta": 113.22}, "sites": [["Er", "4e", 0.1388, 0.0506, 0.3006], ["Mo", "4e", 0.4221, 0.1437, 0.871], ["O", "4e", 0.1905, 0.0651, 0.9625], ["O", "4e", 0.2602, 0.6536, 0.4039], ["O", "4e", 0.3081, 0.2219, 0.2945], ["O", "4e", 0.4976, 0.069, 0.6628], ["F", "4e", 0.0427, 0.5984, 0.9623]], "relaxed_in": "r²SCAN", "starting_structure": "a calculated one from the Materials Project"}, "values": {"mean_charges_e": {"Er": 2.33, "Mo": 2.78, "O": -1.08, "F": -0.8}, "charges_of_unlike_sites_e": {"O1": -1.16, "O2": -0.97, "O3": -1.03, "O4": -1.15}, "mean_basin_volumes_Å3": {"Er": 12.1, "Mo": 10.2, "O": 14.8, "F": 13.6}}, "ground_state": {"method": "r²SCAN", "program": "our DFT code", "energy_above_hull_meV_per_atom": 0, "magnetic_order_without_4f_moments": "none"}, "run_times": {"this_property": ["Our DFT code, r²SCAN single point with Bader charges (28 atoms, 108 k-points): 23 s on 16 vCPUs (AMD EPYC)."]}}